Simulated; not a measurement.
{"formula": "LaNi3In6", "space_group": "Pmmn", "property": "Bader charges", "method": {"name": "r²SCAN, with Bader's analysis of the density", "program": "our DFT code", "known_error": "In our tests on over 100 crystals, our DFT code's and VASP's mean charges of an element differed by 0.01 e in the median, and by about 0.3 e at most, in perchlorates, where our DFT code's match a calculation with all the electrons."}, "notes": ["Sites are numbered by element in the order of the structure's list, and are given only where an element's atoms differ by 0.05 e or more.", "A Bader charge is not an oxidation state: in a salt it's usually smaller, and in an alloy it also counts how the atoms share the space.", "Our own script averages the atoms' charges, and gives any maximum of the density on a bond between two like atoms of a non-metal or metalloid to those atoms.", "Electrons between the atoms, as in an electride, count as an atom's unless the density has a maximum there."], "values": {"mean_charges_e": {"La": 1.39, "Ni": -0.52, "In": 0.03}, "charges_of_unlike_sites_e": {"Ni1": -0.66, "Ni2": -0.45, "In1": 0.28, "In2": 0.19, "In3": -0.09, "In4": -0.06}, "mean_basin_volumes_Å3": {"La": 23.5, "Ni": 15.3, "In": 22.0}}, "structure": {"origin_choice": 2, "cell": {"a": 4.383, "b": 7.573, "c": 12.131}, "sites": [["La", "2a", 0.25, 0.25, 0.1784], ["Ni", "2b", 0.25, 0.75, 0.0362], ["Ni", "4e", 0.25, 0.5758, 0.4341], ["In", "2a", 0.25, 0.25, 0.489], ["In", "2b", 0.25, 0.75, 0.25], ["In", "4e", 0.25, 0.0521, 0.9173], ["In", "4e", 0.25, 0.5439, 0.6592]], "relaxed_in": "r²SCAN", "starting_structure": "a calculated one from the Materials Project"}, "ground_state": {"method": "r²SCAN", "program": "our DFT code", "energy_above_hull_meV_per_atom": 13, "magnetic_order": "none"}, "run_times": {"this_property": ["Our DFT code, r²SCAN single point with Bader charges (20 atoms, 240 k-points): 34 s on 16 vCPUs (AMD EPYC)."]}}